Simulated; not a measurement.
{"formula": "Co5Ni4Pt4", "space_group": "I4/m", "property": "magnetic moments under pressure", "method": {"name": "r²SCAN, from cells of slightly less and more volume with the shape and atoms relaxed, at 0 K", "program": "dft", "known_error": "In our tests of r²SCAN on three strongly magnetic metals, the net moment's fall with pressure was within 12% of the measured one in two of them, but three times too small in YFe₂, and in 29 crystals whose d ln m/d ln V was 1 or more, another meta-GGA found no magnetic order in half, and typically differed by a factor of two in the rest."}, "notes": ["The values leave out spin–orbit coupling.", "The remaining notes are on the crystal's structure and ground state.", "r²SCAN puts the magnetic metals Cr, Fe and Co too low in energy beside many of their compounds, so one that has been made can seem unstable, most of all where that element is among its competing phases.", "r²SCAN can give a metal moments that are too large, or that the real one lacks, and can choose the wrong order."], "values": {"log_moment_slope_with_log_volume": 0.45, "hydrostatic_bulk_modulus_GPa": 226}, "structure": {"cell": {"a": 9.274, "c": 3.716}, "sites": [["Co", "2a", 0, 0, 0], ["Co", "8h", 0.3166, 0.4621, 0], ["Ni", "8h", 0.076, 0.6083, 0], ["Pt", "8h", 0.1458, 0.2331, 0]], "relaxed_in": "r²SCAN", "starting_structure": "a calculated one from the Alexandria database"}, "ground_state": {"method": "r²SCAN", "program": "dft", "energy_above_hull_meV_per_atom": 36, "magnetic_order": "ferromagnetic"}, "notes_on_the_results": {"notes": ["With 2% less and more volume (steps of 0.02 in ln V), and the shape and atoms relaxed, in the same magnetic order, the pressure changes by +4.74 and −4.30 GPa, which is a bulk modulus of 226 GPa. Each 1% of volume changes a by 0.34% and c by 0.33%.", "The integral of the spin density's size, which is 1.28 μB per atom, changes by −0.96% when squeezed and by +0.85% when stretched, so d ln m/d ln V is 0.45. The net moment changes by −0.111 and +0.091 μB per formula unit."]}, "run_times": {"this_property": ["r²SCAN relaxation in a fixed cell, 5 runs (13 atoms, 648 k-points, spin-polarised): from 37 s (1 step) to 2.4 min (4 steps) on 16 vCPUs, summing to 6.9 min."]}}